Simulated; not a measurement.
{"material": "amorphous In₅₉Zn₄₁ oxide", "nominal_atomic_percent": {"In": 25.71, "O": 56.43, "Zn": 17.86}, "how_its_cells_were_made": "The learned potential PET-MAD-S 1.6 cooled 6 melts of about 101 atoms (starting temperature 2900 to 3500 K) at 64 to 200 K/ps, with its pressure corrected to DFT's, to 45% of their starting temperature, and then to 300 K in a few ps. VASP, in r²SCAN+rVV10 without spin, then relaxed each glass's atoms and volume at 0 K. Springs kept the hot anions from pairing. So fast a quench leaves more disorder than a real glass has, and the composition may really crystallise or unmix.", "cell": "Number 6 of 6. One cell's values scatter about the glass's.", "atoms_in_the_cell": {"In": 26, "O": 57, "Zn": 18}, "structure": {"method": "A learned potential's quench, last relaxed in r²SCAN+rVV10 by our DFT code.", "cubic_cell_side_angstrom": 10.97, "positions_angstrom": {"In": [[7.28, 1.51, 2.0], [2.88, 2.59, 5.46], [1.18, 5.96, 4.43], [6.18, 2.75, 5.45], [9.4, 0.58, 5.56], [9.27, 4.7, 5.51], [4.14, 5.18, 3.3], [10.47, 10.63, 8.82], [4.14, 8.83, 5.08], [1.59, 5.11, 7.71], [2.27, 10.62, 10.89], [5.04, 4.33, 0.39], [4.54, 0.11, 2.74], [1.96, 8.24, 2.12], [10.27, 0.84, 0.87], [6.84, 6.55, 5.12], [1.36, 10.92, 3.44], [4.98, 8.02, 10.88], [10.72, 3.26, 3.16], [0.23, 7.89, 10.16], [7.15, 5.12, 8.41], [9.5, 8.2, 4.53], [7.97, 1.88, 8.42], [7.6, 10.19, 10.64], [1.89, 5.16, 0.66], [5.0, 1.21, 10.55]], "O": [[8.52, 10.68, 1.65], [1.15, 4.37, 9.7], [0.81, 1.09, 10.21], [7.82, 7.48, 3.49], [6.44, 0.61, 9.08], [0.62, 7.0, 0.97], [3.72, 10.93, 9.25], [9.07, 2.56, 1.72], [4.53, 1.74, 6.59], [5.84, 5.13, 2.19], [8.87, 6.81, 5.97], [1.51, 3.81, 4.36], [2.98, 9.55, 3.45], [6.48, 2.76, 0.42], [6.06, 1.52, 3.65], [3.33, 8.95, 0.69], [8.72, 6.36, 8.85], [3.03, 1.3, 3.82], [1.25, 9.49, 9.34], [5.99, 5.69, 10.02], [2.25, 6.27, 6.11], [0.67, 1.59, 2.32], [2.46, 6.33, 2.83], [6.5, 3.33, 7.62], [10.2, 5.44, 3.75], [10.52, 4.47, 7.13], [8.48, 10.0, 4.51], [0.43, 0.11, 5.23], [9.84, 2.65, 5.0], [3.72, 4.81, 7.84], [5.55, 9.62, 6.56], [3.36, 3.92, 1.7], [3.44, 0.95, 1.11], [1.85, 2.81, 7.34], [8.63, 3.67, 9.4], [8.54, 5.76, 0.74], [10.19, 9.31, 7.09], [5.7, 9.69, 3.79], [0.82, 10.02, 1.52], [5.98, 10.97, 1.02], [6.07, 6.46, 7.07], [3.91, 2.91, 9.9], [9.42, 8.92, 10.09], [4.42, 4.04, 5.04], [0.54, 8.12, 4.26], [4.8, 6.87, 4.64], [4.16, 7.91, 8.87], [9.88, 1.25, 7.54], [9.02, 0.68, 10.06], [3.65, 6.1, 0.08], [0.37, 6.7, 8.52], [2.69, 9.36, 6.44], [7.31, 4.5, 5.0], [0.23, 4.27, 1.42], [6.67, 8.64, 9.57], [7.45, 1.14, 6.21], [6.74, 8.13, 1.09]], "Zn": [[9.7, 7.52, 7.64], [2.94, 9.28, 8.31], [2.5, 2.33, 2.16], [7.31, 9.31, 2.63], [7.99, 7.31, 10.4], [1.9, 2.55, 9.44], [0.88, 9.29, 6.04], [10.16, 4.89, 9.12], [4.2, 5.75, 6.23], [5.88, 8.24, 7.89], [7.16, 6.42, 1.98], [5.02, 0.18, 7.7], [4.55, 3.06, 8.07], [6.67, 10.6, 5.23], [0.05, 2.6, 6.73], [4.15, 6.02, 9.17], [10.13, 5.85, 1.76], [8.31, 3.8, 0.34]]}}, "density": {"method": "The volume that VASP's r²SCAN+rVV10 gave after the learned potential's quench.", "known_error": "It was 4% from the measured density (root mean square) in 45 oxide glasses and dense films.", "g_per_cm3": 6.38}, "thermal_conductivity": {"method": "Calculated by the harmonic theory of Allen and Feldman, in r²SCAN+rVV10 without spin, by our plane-wave PAW DFT code. That relaxed the cell's atoms again at its volume, to 0.003 eV/Å, and found its force constants by perturbation theory, at 500 eV and Γ. They were interpolated to 4×4×4 wavevectors, with the long-ranged forces of the Born charges. A mode's diffusivity sums its couplings to the others by the heat flux, and we gave that sum's delta function a Gaussian's standard deviation of 0.94 meV, which is four spacings of the lower half of the modes. The modes have Bose–Einstein statistics, and the structure is frozen at every temperature. Anharmonicity, the long free paths of sound waves, any electrons' heat and a film's interfaces are left out.", "known_error": "It usually reads low, and it failed its check on films. For about 55 bulk oxide glasses at room temperature, it gave a median 0.8 of the measured value, and 0.65 to 1.1 for eight in ten. About a quarter of those were measured as diffusivities, which we multiplied by our own heat capacities. For 19 oxide and nitride films the median was 0.8 too, but that range was 0.5 to 1.6, and it predicted the changes between one laboratory's films no better than assuming none. In–Zn and In–Ga–Zn oxides read 0.45 to 0.75, and no oxide of Hf or Zr could be checked. Other temperatures are nearly unchecked, and the cold values can be much lower still, as Si₃N₄'s was at 100 K.", "at_300_k_w_per_m_k": 0.78, "along_x_y_and_z_at_300_k_w_per_m_k": [0.811, 0.764, 0.766], "by_temperature_w_per_m_k": {"100 K": 0.46, "150 K": 0.591, "200 K": 0.68, "250 K": 0.74, "300 K": 0.78, "400 K": 0.828, "500 K": 0.854, "600 K": 0.868}}, "dielectric_response": {"method": "Perturbation theory in r²SCAN+rVV10 by our DFT code, on a shifted 2×2×2 mesh, with the ions' part from the harmonic modes at Γ. One soft mode can dominate that part in a cell.", "known_error": "These weren't themselves checked against measurements. In 356 oxide cells both constants were a median 2% above those of a method in VASP, whose static constant erred by about 25% against measured oxides. That one was 1.6 to 1.8 times too high for five of nine films with much La or Zr, and only 0.4 to 0.6 of the four highest measured constants, those of Nb₂O₅, SrTa₂O₆, LaLuO₃ and a bismuth borate.", "electronic_dielectric_constant": 4.47, "static_dielectric_constant": 15.1, "mean_born_charges_e": {"In": 3.19, "O": -2.13, "Zn": 2.13}}, "notes_on_the_results": {"remarks": ["1 of the 6 melts showed Bragg peaks at first, and ended amorphous only when cooled again, faster."]}, "run_times": ["r²SCAN+rVV10 relaxation, perturbation theory with a field and Allen–Feldman sums in our DFT code (101 atoms): 656 s on 16 vCPUs (AMD EPYC)."]}